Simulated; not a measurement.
{"formula": "CaAlIO6", "space_group": "P-31c", "property": "relaxed structure and formation energy", "method": {"name": "r²SCAN", "program": "dft", "known_error": "On oxides and halides in our tests, it missed measured formation enthalpies by 0.07 eV per atom and volumes by 1% on average. Its competing phases and elements may have used any of our builds. Put on one zero, their energies agreed within 0.13 meV per atom in nine of ten, but about one magnetic run in fifty ended in another state."}, "notes": ["A learned potential took the relaxation's first steps, and DFT finished it. No distortion of lower symmetry was looked for, except any that an order of spins or orbitals brings, so the crystal may be unstable against one.", "The values with spin–orbit coupling rest on a further run, with no atom moved. All the others leave it out.", "The hull is built from a list of measured and predicted phases of these elements, in the same method. Most of those were relaxed by a learned potential and then loosely by DFT, which in a few left the potential's cell as it was.", "The formation energy is relative to fcc Ca, fcc Al, solid I₂ and O₂ molecules.", "Our list of phases has no other structure of this formula, so none was compared.", "The gap in r²SCAN is typically 20 to 30% too narrow, by our tests."], "values": {"formation_energy_eV_per_atom": -1.957, "energy_above_hull_meV_per_atom": 0, "cohesive_energy_eV_per_atom": 4.62, "band_gap_eV": 3.85, "gap_is_direct": false, "least_direct_gap_eV": 3.93, "density_g_per_cm3": 4.39, "volume_Å3_per_atom": 12.18, "magnetic_order": "none", "formation_energy_with_spin_orbit_eV_per_atom": -1.947, "band_gap_with_spin_orbit_eV": 3.86, "least_direct_gap_with_spin_orbit_eV": 3.93, "dimensions_of_bonding": 3, "is_polar": false, "nearest_neighbours_Å": {"I–O": 1.88, "Al–O": 1.91, "Ca–O": 2.38}, "neighbours": {"Ca": "6 O at 2.38 Å [CaO₆ octahedron, angles 85 to 95°]", "Al": "6 O at 1.91 Å [AlO₆ octahedron, angles 80 to 96°]", "I": "6 O at 1.88 Å [IO₆ octahedron, angles 81 to 96°]", "O": "1 I at 1.88 Å, 1 Al at 1.91 Å (I–O–Al 99°) and 1 Ca at 2.38 Å"}, "shortest_distances_of_other_pairs_Å": {"Ca–Al": 3.84}, "lowest_mixture_of_other_formulas": [{"formula": "Ca(IO3)2", "space_group": "P2_1/c", "share_of_atoms": 0.375, "formation_energy_eV_per_atom": -1.118, "structure_is_from": "the Materials Project"}, {"formula": "Al2O3", "space_group": "R-3c", "share_of_atoms": 0.278, "formation_energy_eV_per_atom": -3.308, "structure_is_from": "the Materials Project"}, {"formula": "Ca5I2O12", "space_group": "P2_1/c", "share_of_atoms": 0.264, "formation_energy_eV_per_atom": -2.1, "structure_is_by_analogy": true}, {"formula": "O2", "space_group": "C2/m", "share_of_atoms": 0.083, "formation_energy_eV_per_atom": -0.028, "structure_is_from": "the Materials Project"}], "energy_above_that_mixture_meV_per_atom": -62}, "structure": {"cell": {"a": 5, "c": 10.123}, "sites": [["Ca", "2b", 0, 0, 0], ["Al", "2c", "1/3", "2/3", 0.25], ["I", "2d", "2/3", "1/3", 0.25], ["O", "12i", 0.0041, 0.3754, 0.6463]], "relaxed_in": "r²SCAN", "before_relaxation": {"source": "a calculated one from the Alexandria database", "space_group": "P-31c", "cell": {"a": 5.057, "c": 10.24}, "sites": [["Ca", "2b", 0, 0, 0], ["Al", "2c", "1/3", "2/3", 0.25], ["I", "2d", "2/3", "1/3", 0.25], ["O", "12i", 0.0031, 0.3755, 0.6461]]}}, "notes_on_the_results": {"notes": ["Through its 6 O, Ca shares corners with 6 Al and 6 I. Through its 6 O, Al shares edges with 3 I, and corners with 6 Ca. Through its 6 O, I shares edges with 3 Al, and corners with 6 Ca.", "The relaxed crystal is itself among the listed phases, one from Alexandria.", "No moments survive from a start with parallel spins.", "The band gap is indirect, from a point near k = (0.37, 0, 0) to Γ. The least direct gap lies at Γ. Here k is in the reciprocal axes of the conventional cell."]}, "run_times": {"relaxation_and_ground_state": ["The learned potential PET-MAD, first guess at the structure, which DFT may not use (18 atoms): 13 s on 4 vCPUs (AMD EPYC).", "r²SCAN single point, 3 runs (18 atoms): from 7 s (32 k-points) to 15 s (256 k-points) on 4 vCPUs (AMD EPYC), summing to 32 s.", "r²SCAN relaxation (18 atoms, 48 k-points, 6 steps): 11 s on 4 vCPUs (AMD EPYC).", "r²SCAN single point with band energies, 2 runs (18 atoms, 48 k-points): 10 s (bands at 15 k-points) and 12 s (bands at 35 k-points) on 4 vCPUs (AMD EPYC).", "r²SCAN+SOC single point with band energies (18 atoms, 32 k-points, bands at 10 k-points): 9 s on 16 vCPUs (AMD EPYC).", "Together these used 7.6 vCPU-minutes."]}}